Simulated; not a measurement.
{"formula": "ZnMn2O4", "space_group": "I4_1/amd", "property": "the phonon spectrum, its stability, and the vibrational entropy and zero-point energy", "method": {"name": "harmonic phonons, starting from the crystal as relaxed in r²SCAN+U (U = 1.7 eV on Mn)", "program": "dft", "settings": {"functional": "PBEsol"}, "run_in": "PBEsol", "as_run": ["The crystal was first relaxed again in that method, from 10.83 to 10.57 Å³ per atom. Its largest moment there is 3.03 μB, where r²SCAN+U gave 3.33.", "The LO–TO splitting is from Born charges and ε∞ found by perturbation theory with PBEsol."], "by_quantity": ["standard entropy: PBEsol, harmonic, at 298 K, on the crystal relaxed again in that", "heat capacity: PBEsol, harmonic, at constant volume, at 298 K, on the crystal relaxed again in that", "highest phonon at Γ without LO–TO splitting: PBEsol, harmonic, on the crystal relaxed again in that"], "in_general": "Force constants come from frozen waves, after relaxing the crystal again if the functional is another, and the LO–TO splitting from Born charges. Anharmonicity is left out, so a structure that heat keeps stable can have imaginary modes. Soft modes depend strongly on the cell, and therefore on the functional. Nine in ten simple crystals' entropies lie within 6% of measured ones (76 tests; CRC Handbook; Robie and Hemingway, 1995). The DFT code gives the forces and Born charges. Our own scripts find the force constants and frequencies at the calculated wavevectors. phonopy interpolates between them, and the scripts sum over its modes."}, "values": {"has_no_imaginary_phonon_by_PBEsol": true, "lowest_optical_phonon_at_Γ_(negative_if_imaginary)_by_PBEsol_in_cm⁻¹": 113, "highest_phonon_at_Γ_without_the_LO_shift_by_PBEsol_in_cm⁻¹": 655, "lowest_phonon_among_the_waves_that_double_the_cell_(negative_if_imaginary)_by_PBEsol_in_cm⁻¹": 82, "most_imaginary_phonon_(negative_or_0_if_there_is_none)_by_PBEsol_in_cm⁻¹": 0, "top_of_the_phonon_spectrum_by_PBEsol_in_cm⁻¹": 683, "mean_phonon_frequency_by_PBEsol_in_cm⁻¹": 346, "ratio_of_the_lowest_phonon_gap's_upper_edge_to_its_lower_(1_if_there_is_no_gap)_by_PBEsol": 1, "zero-point_energy_by_PBEsol_in_meV_per_atom": 64.4, "vibrational_entropy_at_298_K_by_PBEsol_in_J/(K·mol_of_atoms)": 19.3, "harmonic_heat_capacity_at_298_K_by_PBEsol_in_J/(K·mol_of_atoms)": 19.4}, "structure": {"origin_choice": 2, "cell": {"a": 5.721, "c": 9.265}, "sites": [["Zn", "4a", 0, 0.75, 0.125], ["Mn", "8d", 0, 0, 0.5], ["O", "16h", 0, 0.0237, 0.2546]], "relaxed_in": "r²SCAN+U (U = 1.7 eV on Mn)", "starting_structure": "a measured one from the Crystallography Open Database"}, "notes_on_the_results": {"notes": ["Harmonic phonons with PBEsol, by frozen waves at 5 distinct wavevectors, interpolated by phonopy from a superlattice that is at least 11 Å across. The crystal was first relaxed again in that method, from 10.83 to 10.57 Å³ per atom. Its largest moment there is 3.03 μB, where r²SCAN+U gave 3.33. With its moments it has less symmetry than is printed, which can split modes. The LO–TO splitting is from Born charges and ε∞ found by perturbation theory with PBEsol.", "Structure in PBEsol: {\"group\": \"I4_1/amd\", \"origin\": 2, \"cell\": {\"a\": 5.668, \"c\": 9.211}, \"sites\": [[\"Zn\", \"4a\", 0, 0.75, 0.125], [\"Mn\", \"8d\", 0, 0, 0.5], [\"O\", \"16h\", 0, 0.0246, 0.2546]]} Neighbours: Zn has 4 O at 1.96 Å [ZnO₄ tetrahedron, angles 105 to 112°]. Mn has 6 O (4 at 1.91 and 2 at 2.26 Å) [MnO₆ octahedron, uneven bonds, angles 84 to 96°]. O has 3 Mn (2 at 1.91 and 1 at 2.26 Å) and 1 Zn at 1.96 Å. The shortest Mn–Mn distance is 2.83 Å, Zn–Mn 3.37 Å and Zn–Zn 3.65 Å.", "Stability: no mode is imaginary at the wavevectors that were calculated, and the interpolation finds none between them, though it can miss a weak instability to a uniform strain.", "At Γ the optical modes are at 113, 119, 128, 156, 157, 157, 159, 164, 182, 215, 220, 241, 254, 260, 262, 283, 286, 329, 339, 340, 349, 350, 389, 407, 413, 460, 482, 491, 493, 498, 512, 566, 567, 590, 597, 601, 614, 648 and 655 cm⁻¹. That is without the field of a longitudinal wave, with which the highest is 673 cm⁻¹. The whole spectrum's top is 683 cm⁻¹.", "On the zone's boundary, where a wave doubles the cell, the lowest mode at each point is 82 cm⁻¹ at q = (1/2, 0, 1/2), 85 cm⁻¹ at q = (0, 0, 1) and 102 cm⁻¹ at q = (1/2, 1/2, 0). The softest has 53% of its kinetic energy on Mn, 25% on Zn and 22% on O. Mn moves furthest. Here q is in the reciprocal axes of the conventional cell.", "The spectrum has no gap wider than 6 cm⁻¹.", "The mean frequency is 346 cm⁻¹. By element it is 179 for Zn, 260 for Mn and 431 for O. At 298 K the root-mean-square displacement along one axis, averaged over all directions, is 0.080 Å for Zn, 0.073 Å for Mn and 0.080 Å for O.", "The zero-point energy is 64.4 meV per atom, and the vibrational free energy, with it, is 38 meV per atom at 298 K, −48 at 600 K and −218 at 1000 K. At 298 K the entropy is 19.3 and the heat capacity at constant volume 19.4 J/(K·mol of atoms), which is 78% of 3R. These leave out anharmonicity, thermal expansion and the spins' part.", "Dispersion: every mode's frequency in cm⁻¹ along three lines from Γ, in the reciprocal axes of the conventional cell, up to the wave that doubles the primitive cell. A point with * is interpolated. At ζ = 0 the modes have the field of a long wave along that line. The moments make some equivalent directions unlike. Each line is only one of those, and its indices don't say how it lies beside the spins' layers.", "Along (ζ, 0, 0), ζ = 0: 0 (×3), 113, 120, 128, 156, 157, 157, 162, 164, 182, 215, 225, 243, 254, 260, 262, 283, 286, 329, 339, 340, 349, 352, 389, 407, 413, 460, 482, 491, 495, 512, 566, 567, 570, 590, 599, 614, 648, 655, 672; ζ = 1/2*: 85, 93, 109, 113, 118, 127, 144, 164, 166, 181, 185, 195, 209, 221, 245, 254, 257, 278, 298, 309, 319, 321, 326, 343, 361, 390, 401, 442, 451, 494, 498, 530, 548, 549, 552, 562, 580, 580, 603, 619, 630, 681; ζ = 1: 85 (×2), 106 (×2), 154 (×2), 158 (×2), 169 (×2), 172 (×2), 221 (×2), 240 (×2), 285 (×2), 312 (×2), 316 (×2), 346 (×2), 393 (×2), 409 (×2), 490 (×2), 492 (×2), 502 (×2), 549 (×2), 601 (×2), 610 (×2), 647 (×2).", "Along (ζ, ζ, 0), ζ = 0: 0 (×3), 113, 120, 128, 156, 157, 157, 164, 165, 182, 215, 220, 245, 254, 260, 262, 283, 286, 329, 339, 340, 349, 354, 389, 407, 413, 460, 482, 491, 498, 512, 566, 567, 567, 590, 601, 614, 648, 655, 671; ζ = 1/4*: 62, 77, 114, 124, 132, 140, 146, 146, 165, 173, 179, 179, 199, 216, 240, 243, 248, 288, 294, 306, 314, 324, 336, 347, 348, 399, 411, 430, 461, 498, 506, 507, 533, 559, 566, 569, 585, 588, 606, 627, 628, 674; ζ = 1/2: 102 (×2), 123 (×2), 142 (×2), 156 (×2), 172 (×2), 201 (×2), 222 (×2), 236 (×2), 273 (×2), 297 (×2), 298 (×2), 345 (×2), 363 (×2), 443 (×2), 466 (×2), 543 (×2), 564 (×2), 571 (×2), 575 (×2), 589 (×2), 631 (×2).", "Along (0, 0, ζ), ζ = 0: 0 (×3), 113, 119, 128, 157, 157, 158, 159, 164, 182, 215, 220, 241, 260, 262, 283, 286, 311, 329, 339, 340, 350, 389, 398, 407, 413, 461, 482, 491, 493, 498, 512, 566, 567, 595, 597, 601, 614, 648, 655; ζ = 1/2*: 51, 58, 96, 112, 116, 141, 156, 158, 160, 160, 168, 190, 221, 223, 233, 255, 271, 289, 291, 312, 324, 332, 342, 349, 389, 400, 403, 412, 470, 485, 492, 497, 499, 506, 557, 558, 599, 600, 602, 614, 647, 653; ζ = 1: 85 (×2), 106 (×2), 154 (×2), 158 (×2), 169 (×2), 172 (×2), 221 (×2), 240 (×2), 285 (×2), 312 (×2), 316 (×2), 346 (×2), 393 (×2), 409 (×2), 490 (×2), 492 (×2), 502 (×2), 549 (×2), 601 (×2), 610 (×2), 647 (×2)."]}, "run_times": {"this_calculation": ["PBEsol single point (14 atoms, 4×4×4 k-mesh, spin-polarised): 28 s on 4 vCPUs (Intel Xeon).", "PBEsol single point, 59 runs (spin-polarised): from 7 s (14 atoms, 256 k-points) to 5.9 min (28 atoms, 256 k-points) on 16 vCPUs, summing to 2.4 h.", "PBEsol relaxation (14 atoms, 5×5×5 k-mesh, spin-polarised, 6 steps): 24 s on 16 vCPUs (AMD EPYC).", "PBEsol single point with band energies, 3 runs (14 atoms, 245 k-points, spin-polarised): from 10 s (bands at 16 k-points) to 23 s (bands at 244 k-points) on 16 vCPUs, summing to 51 s.", "PBEsol DFPT permittivity and Born charges with their ground state (14 atoms, 144 k-points, 8×8×8 k-mesh for the field's response in a reduced basis, spin-polarised): 2.1 min on 16 vCPUs (AMD EPYC).", "phonopy, phonon spectrum and thermal properties from given force constants (14 atoms): 5 s on 4 vCPUs (AMD EPYC).", "phonopy, phonon dispersion from given force constants (14 atoms): 2 s on 4 vCPUs (AMD EPYC).", "Together these used 39 vCPU-hours."]}}